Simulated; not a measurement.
{"formula": "Ta5Al3B", "space_group": "P6_3/mcm", "property": "relaxed structure and formation energy", "method": {"name": "r²SCAN", "program": "dft", "known_error": "On alloys and other crystals with few anions or none in our tests, it missed measured formation enthalpies by 0.05 eV per atom and volumes by 1.5% on average. Its competing phases and elements may have used any of our builds. Put on one zero, their energies agreed within 0.13 meV per atom in nine of ten, but about one magnetic run in fifty ended in another state."}, "notes": ["A learned potential took the relaxation's first steps, and DFT finished it. No distortion of lower symmetry was looked for, except any that an order of spins or orbitals brings, so the crystal may be unstable against one.", "The values with spin–orbit coupling rest on a further run, with no atom moved. All the others leave it out.", "The hull is built from a list of measured and predicted phases of these elements, in the same method. Most of those were relaxed by a learned potential and then loosely by DFT, which in a few left the potential's cell as it was.", "In our tests the cohesive energies of 22 transition metals missed by 0.4 eV per atom on average, and a compound carries its elements' errors in proportion.", "The states at the Fermi level are averaged over about 0.1 eV.", "A label such as Ta1 counts that element's sites, in the structure's order.", "The formation energy is relative to bcc Ta, fcc Al and α-rhombohedral B.", "Our list of phases has no other structure of this formula, so none was compared."], "structure": {"cell": {"a": 7.817, "c": 5.302}, "sites": [["Ta", "4d", "1/3", "2/3", 0], ["Ta", "6g", 0.2414, 0, 0.25], ["Al", "6g", 0.596, 0, 0.25], ["B", "2b", 0, 0, 0]], "relaxed_in": "r²SCAN", "before_relaxation": {"source": "a calculated one from the Open Quantum Materials Database", "space_group": "P6_3/mcm", "cell": {"a": 7.845, "c": 5.334}, "sites": [["Ta", "4d", "1/3", "2/3", 0], ["Ta", "6g", 0.2413, 0, 0.25], ["Al", "6g", 0.5965, 0, 0.25], ["B", "2b", 0, 0, 0]]}}, "values": {"formation_energy_eV_per_atom": -0.447, "energy_above_hull_meV_per_atom": 0, "cohesive_energy_eV_per_atom": 6.75, "band_gap_eV": 0.0, "states_at_fermi_level_per_eV_per_atom": 0.24, "unenhanced_sommerfeld_coefficient_mJ_per_K2_per_mol_of_atoms": 0.56, "density_g_per_cm3": 11.8, "volume_Å3_per_atom": 15.59, "magnetic_order": "none", "formation_energy_with_spin_orbit_eV_per_atom": -0.455, "band_gap_with_spin_orbit_eV": 0.0, "states_at_fermi_level_with_spin_orbit_per_eV_per_atom": 0.24, "dimensions_of_bonding": 3, "is_polar": false, "nearest_neighbours_Å": {"Ta–B": 2.31, "Ta–Ta": 2.65, "Ta–Al": 2.72}, "neighbours": {"Ta1": "8 Ta (2 at 2.65 and 6 at 3.31 Å) and 6 Al at 2.72 Å", "Ta2": "2 B at 2.31 Å (70° apart), 5 Al (2 at 2.75, 1 at 2.77 and 2 at 2.94 Å) and 10 Ta (4 at 3.25, 2 at 3.27 and 4 at 3.31 Å)", "Al": "9 Ta at 2.72 to 2.94 Å and 2 Al at 3.05 Å", "B": "6 Ta at 2.31 Å [BTa₆ octahedron]"}, "lowest_mixture_of_other_formulas": [{"formula": "Ta2Al", "space_group": "P4_2/mnm", "share_of_atoms": 0.6, "formation_energy_eV_per_atom": -0.302, "structure_is_from": "the Materials Project"}, {"formula": "TaB", "space_group": "Cmcm", "share_of_atoms": 0.222, "formation_energy_eV_per_atom": -0.884, "structure_is_from": "the Materials Project"}, {"formula": "TaAl3", "space_group": "I4/mmm", "share_of_atoms": 0.178, "formation_energy_eV_per_atom": -0.369, "structure_is_from": "the Materials Project"}], "energy_above_that_mixture_meV_per_atom": -4}, "notes_on_the_results": {"notes": ["The relaxed crystal is itself among the listed phases, one from OQMD.", "No lower state came from starting with parallel spins.", "It has no gap, as the valence and conduction bands overlap, by at least 0.66 eV.", "With spin–orbit coupling it has no gap, as the valence and conduction bands overlap by at least 0.50 eV. Without it there is none, as they overlap by at least 0.66 eV. The two overlaps come from different k-points, so a change in them needn't all be the coupling's."]}, "run_times": {"relaxation_and_ground_state": ["The learned potential PET-MAD, first guess at the structure, which DFT may not use (18 atoms): 15 s on 4 vCPUs (Intel Xeon).", "r²SCAN single point, 3 runs (18 atoms): from 6 s (175 k-points, light settings) to 27 s (45 k-points, spin-polarised) on 4 vCPUs, summing to 52 s.", "r²SCAN single point (18 atoms, 490 k-points): 6 s on 16 vCPUs (AMD EPYC).", "r²SCAN single point (18 atoms, 175 k-points, spin-polarised, light settings): 3 s on one H100 GPU.", "r²SCAN relaxation (18 atoms, 175 k-points, 6 steps): 15 s on 4 vCPUs (Intel Xeon 6975P-C).", "r²SCAN single point with band energies, 3 runs (18 atoms, 200 k-points): from 19 s (bands at 30 k-points) to 33 s (bands at 104 k-points) on 4 vCPUs (Intel Xeon), summing to 71 s.", "r²SCAN single point with band energies (18 atoms, 200 k-points, bands at 236 k-points): 11 s on 16 vCPUs (AMD EPYC).", "r²SCAN single point with density of states (18 atoms, 96 k-points, 768-point k-mesh for the density of states): 11 s on 4 vCPUs (AMD EPYC 9R45).", "r²SCAN+SOC single point with density of states (18 atoms, 96 k-points, 768-point k-mesh for the density of states): 3 s on one H100 GPU.", "r²SCAN+SOC single point with band energies (18 atoms, 96 k-points, bands at 12 k-points): 80 s on 4 vCPUs (Intel Xeon Platinum 8259CL).", "Together these used 21 vCPU-minutes and 6 s of an H100."]}}